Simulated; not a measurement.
{"formula": "SnV(PO4)2", "space_group": "P2_1/m", "property": "Mössbauer parameters", "of": {"nucleus": "119Sn"}, "method": {"name": "r²SCAN", "program": "dft", "known_error": "In our tests its isomer shifts missed 27 measured ones by 0.12 mm/s on average, and its splittings were typically a quarter off, and too large for tin(II)."}, "notes": ["The parameters are for atoms at rest. Velocities are for the γ ray of 23.87 keV. They are calculated without the U, on the structure and in the magnetic order that r²SCAN+U gave. The splitting has the sign of eQVzz, for the excited level's tabulated quadrupole moment Q of −132 mb (Stone, IAEA, INDC(NDS)-0833, 2021).", "The hyperfine field rests on the calculated magnetic order, leaves out its orbital and dipolar parts, and isn't given as a value. At Sb in Pd₂MnSb it was 15% too large (Phys. Rev. C 13, OSTI 7362589).", "The isomer shift is against CaSnO₃ or SnO₂, from the density at the nucleus by a straight line that is fitted to the measured shifts of 27 sites. How well it ranks similar crystals hasn't been tested.", "Spin–orbit coupling is left out, which can move the gradients at and beside Sn. In our tests it moved some heavy elements' by next to nothing, and Bi's in Bi₂Se₃ by over half.", "The gradients are those of the magnetic state, whose order, uneven filling of the orbitals or slight distortion can give a site a gradient or an asymmetry that the structure's symmetry forbids.", "Where the asymmetry is near 1, the signs and Vzz's axis say little.", "The remaining notes are on the crystal's structure and ground state.", "In our tests on oxides, the gap in r²SCAN with a U missed measured ones by 0.5 eV on average, and was about as often too wide as too narrow.", "r²SCAN+U can choose the wrong magnetic order, or give one to a crystal that really has none."], "structure": {"cell": {"a": 4.922, "b": 5.879, "c": 9.961, "beta": 90.46}, "sites": [["Sn", "2e", 0.0621, 0.25, 0.2242], ["V", "2e", 0.4357, 0.25, 0.7293], ["P", "2e", 0.6351, 0.25, 0.4101], ["P", "2e", 0.8881, 0.25, 0.9132], ["O", "2e", 0.1889, 0.25, 0.8968], ["O", "2e", 0.3311, 0.25, 0.3752], ["O", "2e", 0.6751, 0.25, 0.5582], ["O", "2e", 0.8101, 0.25, 0.0623], ["O", "4f", 0.256, 0.5437, 0.1592], ["O", "4f", 0.2159, 0.5483, 0.6643]], "relaxed_in": "r²SCAN+U (U = 1 eV on V)", "starting_structure": "a calculated one from the Materials Project"}, "values": {"sites": {"Sn": {"isomer_shift_mm_per_s": 0.11, "quadrupole_splitting_mm_per_s": 0.68, "Vzz_1e21_V_per_m2": -7.27, "asymmetry": 0.92, "Vzz_axis": "towards a neighbouring O", "contact_hyperfine_field_T": null}}}, "ground_state": {"method": "r²SCAN+U", "program": "dft", "energy_above_hull_meV_per_atom": 87, "magnetic_order": "antiferromagnetic"}, "notes_on_the_results": {"notes": ["At Sn the calculation gives a contact hyperfine field of size 1.6 T.", "By Löwdin's projections, Sn's valence shell holds 0.82 s and 1.36 p electrons, of which the p orbital along the axis of Vzz holds 0.46 electrons, and the two across it 0.45 each on average. These counts move charge from anions to cations, so they compare only between sites with like neighbours, and to about 0.03 electron. In our tests an imbalance of under 0.2 electron followed the gradient poorly. In a few test crystals an s electron was worth about +3.6 mm/s of shift, and a p electron −0.4."]}, "run_times": {"this_property": ["r²SCAN single point, 2 runs (48 atoms, spin-polarised): 22 s (20 k-points) and 45 s (64 k-points) on 16 vCPUs (AMD EPYC).", "r²SCAN single point with electric field gradients (48 atoms, 64 k-points, spin-polarised): 63 s on 16 vCPUs (AMD EPYC).", "r²SCAN single point (48 atoms, 64 k-points, spin-polarised): 82 s on 16 vCPUs (AMD EPYC).", "Together these used 57 vCPU-minutes."]}}